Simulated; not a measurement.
{"formula": "NaTl2AgI4", "space_group": "P2/m", "property": "orbital make-up of the electronic states", "method": {"name": "r²SCAN+rVV10, with Löwdin's projections of the states", "program": "our DFT code", "known_error": "In our tests on 61 crystals, our DFT code and VASP agreed within 0.05 eV on a centre and 1 point on a share nine times in ten, but another choice of orbitals often changes a share by 10 to 60% of itself, and typically moves a centre by 0.1 eV, or by 0.3 for an early metal's d and 0.7 for a metal's p."}, "notes": ["Our DFT code projects the states on free atoms' orbitals, made orthogonal by Löwdin's method, and our own script averages over energy, so counts and shares are approximate.", "A shell's centre is the mean energy of the middle 80% of its filled states, over all its element's atoms, and its marks are the means around their 10% and 90% points. Its count includes its share of the bonds, so a formally empty shell has one too.", "Energies are from the valence-band top, and states are counted down to −12 eV, or −17 for Tl 6s, Tl 6p and I 5p. A shell may have gaps between its marks, so its centre is a mean and needn't be a level. Weight in a distant band can pull a mark far out, and the centre too.", "The shares of the highest filled and the lowest empty state are means over any states that are degenerate with them. Those within 0.3 eV can differ, since a flatter band nearby can outweigh that state.", "The rest of the states lies in shells that aren't named, such as most elements' outer s, or in no orbital, as between the atoms. Most metals' empty p shells aren't projected on, so their neighbours' counts and shares take in part of that weight.", "These states are calculated without spin–orbit coupling, which would split I 5p and Tl 6p.", "The remaining notes are on the crystal's structure and ground state.", "r²SCAN+rVV10 puts Cu's and Ag's filled d levels too high, so such a compound's gap is typically 1 to 2 eV too narrow, and can close.", "With spin–orbit coupling a gap in r²SCAN+rVV10 is usually too narrow, so it needn't be nearer the real one than the gap without."], "values": {"filled_shells": {"Tl 6s": {"electrons_per_atom": 2.0, "centre_eV": -4.38, "lower_mark_eV": -5.4, "upper_mark_eV": -0.7}, "Tl 6p": {"electrons_per_atom": 1.0, "centre_eV": null, "lower_mark_eV": null, "upper_mark_eV": -1.1}, "Ag 4d": {"electrons_per_atom": 9.9, "centre_eV": -2.79, "lower_mark_eV": -3.4, "upper_mark_eV": -1.3}, "I 5p": {"electrons_per_atom": 5.4, "centre_eV": -1.96, "lower_mark_eV": -3.7, "upper_mark_eV": -0.6}}, "shares_within_0.3_eV_of_the_valence_band_top_percent": {"I 5p": 69, "Tl 6s": 15, "Ag 4d": 13, "Tl 6p": 2, "the rest": 1}, "shares_within_0.3_eV_of_the_conduction_band_bottom_percent": {"Tl 6p": 58, "I 5p": 9, "the rest": 32}, "shares_of_the_highest_filled_state_percent": {"I 5p": 74, "Tl 6s": 21, "Ag 4d": 4, "the rest": 1}, "shares_of_the_lowest_empty_state_percent": {"Tl 6p": 72, "I 5p": 13, "the rest": 15}}, "structure": {"cell": {"a": 7.886, "b": 4.545, "c": 8.344, "beta": 108.41}, "sites": [["Na", "1a", 0, 0, 0], ["Tl", "1f", 0, 0.5, 0.5], ["Tl", "1g", 0.5, 0, 0.5], ["Ag", "1e", 0.5, 0.5, 0], ["I", "2m", 0.2701, 0, 0.7873], ["I", "2n", 0.2461, 0.5, 0.2173]], "relaxed_in": "r²SCAN+rVV10", "starting_structure": "a calculated one from the Alexandria database"}, "ground_state": {"method": "r²SCAN+rVV10", "program": "our DFT code", "energy_above_hull_meV_per_atom": 44, "magnetic_order": "none"}, "notes_on_the_results": {"notes": ["Part of Tl 6p lies far down, among the s bands, which pull its lower mark down to −12.2 eV, and can pull its centre too, which comes out at −3.88 eV, so neither is given as a value."]}, "run_times": {"this_property": ["Our DFT code, r²SCAN+rVV10 single point with density of states (8 atoms, 96 k-points, 672-point k-mesh for the density of states): 48 s on 16 vCPUs (Intel Xeon)."]}}